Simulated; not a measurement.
{"formula": "Zr2NiP", "space_group": "P2_1/m", "property": "vacancy", "of": {"defect": "P vacancy", "charge": 0}, "method": {"name": "r²SCAN supercell, relaxed in a fixed cell", "program": "dft", "known_error": "In 25 pure metals the vacancy's energy was 0.3 eV from the measured one on average and up to 1.1 eV off; no alloy or metallic compound was checked, and of magnetic compounds only two oxides, whose O vacancies were 0.3 and 0.9 eV too high."}, "notes": ["It is in a supercell of 64 atoms that repeats every 10.4 Å.", "In the compound the chemical potential of P is at most its element's, and wherever it is lower, the vacancy costs less by as much."], "values": {"formation_energy_with_its_atom_put_in_its_element_eV": 4.84, "the_same_with_no_atom_moved_eV": 4.95, "element_as": "black P (space group Cmce; measured enthalpies usually start from red P or else from white P, which lies higher)", "change_of_net_moment_muB": 0.0}, "structure": {"cell": {"a": 5.246, "b": 3.629, "c": 7.472, "beta": 110.1}, "sites": [["Zr", "2e", 0.2152, 0.25, 0.4245], ["Zr", "2e", 0.7203, 0.25, 0.9309], ["Ni", "2e", 0.1487, 0.25, 0.7914], ["P", "2e", 0.6436, 0.25, 0.2889]], "relaxed_in": "r²SCAN", "starting_structure": "a calculated one from the Materials Project"}, "ground_state": {"method": "r²SCAN", "program": "dft", "energy_above_hull_meV_per_atom": 0, "magnetic_order": "none"}, "notes_on_the_results": {"notes": ["Relaxing moves the nearest atoms: 2 Ni by 0.14 Å inwards; 4 Zr by 0.03 Å outwards.", "A learned potential (PET-OMat) gave DFT its first guess, and found no other low minimum by pushing the atoms around this vacancy."]}, "run_times": {"this_property": ["The learned potential PET-OMat, relaxations of a supercell with a vacancy (63 atoms, 1 defect position): 27 s on 16 vCPUs (Intel Xeon).", "r²SCAN relaxation in a fixed cell, 2 runs (18 k-points): 60 s (64 atoms, 4 steps) and 65 s (63 atoms, 5 steps) on 16 vCPUs (AMD EPYC).", "r²SCAN single point, 5 runs: from 14 s (8 atoms, 1,176 k-points) to 3.5 min (63 atoms, 18 k-points, spin-polarised) on 16 vCPUs (AMD EPYC), summing to 9.6 min.", "r²SCAN single point (8 atoms, 144 k-points): 11 s on 4 vCPUs (AMD EPYC).", "Together these used 3.3 vCPU-hours.", "Its runs, timed or not, include those on the perfect crystal, but not any shared ones behind its element's energy."]}}